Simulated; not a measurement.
{"formula": "Ba2(HF)3(AsF6)(BF4)2F", "space_group": "P6_3/mmc", "property": "band gap", "method": {"name": "HSE06, without phonons or spin–orbit coupling, but for the values that name the coupling", "program": "dft"}, "values": {"band_gap_eV": 8.27, "gap_type": "direct", "valence_top_at": "Γ", "conduction_bottom_at": "Γ", "least_direct_gap_eV": 8.27, "band_gap_with_spin_orbit_eV": 8.27}, "structure": {"cell": {"a": 6.92, "c": 17.444}, "sites": [["Ba", "4f", "1/3", "2/3", 0.1236], ["B", "4f", "1/3", "2/3", 0.6105], ["As", "2a", 0, 0, 0], ["H", "6h", 0.1124, 0.2248, 0.25], ["F", "2b", 0, 0, 0.25], ["F", "4f", "1/3", "2/3", 0.5296], ["F", "6h", 0.1959, 0.3918, 0.25], ["F", "12k", 0.1182, 0.2364, 0.0577], ["F", "12k", 0.4435, 0.887, 0.6367]], "relaxed_in": "r²SCAN", "starting_structure": "a calculated one from the Materials Project"}, "ground_state": {"method": "r²SCAN", "program": "dft", "energy_above_hull_meV_per_atom": 0, "band_gap_eV": 6.64, "magnetic_order": "none"}, "notes_on_the_results": {"notes": ["Spin–orbit coupling doesn't change the gap in r²SCAN on this structure, and so is taken not to change HSE06's."], "on_the_method": {"known_error": "In our tests on 19 halides to which it gave over 6 eV, HSE06 was 2 eV narrower than the measured gap on average."}}, "run_times": {"this_property": ["HSE06 single point with band energies (52 atoms, 18 k-points, bands at 2 k-points): 48 s on 32 vCPUs (AMD EPYC).", "r²SCAN+SOC single point with band energies (52 atoms, 32 k-points, with a search for the band edges over many further k-points): 44 s on 16 vCPUs (AMD EPYC).", "Together these used 37 vCPU-minutes.", "Of these, the runs added for a study of the band edges with spin–orbit coupling (methods run: r²SCAN+SOC) used 12 vCPU-minutes.", "A calculation may also rest on runs that weren't added for it."]}}